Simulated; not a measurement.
{"formula": "Bi3In5O12", "space_group": "Ia-3d", "property": "Bader charges", "method": {"name": "r²SCAN, with Bader's analysis of the density", "program": "our DFT code", "known_error": "In our tests on over 100 crystals, our DFT code's and VASP's mean charges of an element differed by 0.01 e in the median, and by about 0.3 e at most, in perchlorates, where our DFT code's match a calculation with all the electrons."}, "notes": ["Sites are numbered by element in the order of the structure's list, and are given only where an element's atoms differ by 0.05 e or more.", "A Bader charge is not an oxidation state: in a salt it's usually smaller, and in an alloy it also counts how the atoms share the space.", "Our own script averages the atoms' charges, and gives any maximum of the density on a bond between two like atoms of a non-metal or metalloid to those atoms.", "The values leave out spin–orbit coupling.", "The remaining notes are on the crystal's structure and ground state.", "With spin–orbit coupling a gap in r²SCAN is usually too narrow, so it needn't be nearer the real one than the gap without."], "caution": "The crystal's structure or ground state is in some doubt; see the notes after the results.", "values": {"mean_charges_e": {"Bi": 1.98, "In": 1.88, "O": -1.28}, "charges_of_unlike_sites_e": {"In1": 1.97, "In2": 1.82}, "mean_basin_volumes_Å3": {"Bi": 17.5, "In": 13.7, "O": 14.1}}, "structure": {"cell": {"a": 13.242}, "sites": [["Bi", "24c", 0.125, 0, 0.25], ["In", "16a", 0, 0, 0], ["In", "24d", 0.375, 0, 0.25], ["O", "96h", 0.0239, 0.0609, 0.6504]], "relaxed_in": "r²SCAN", "starting_structure": "a calculated one from the Alexandria database"}, "ground_state": {"method": "r²SCAN", "program": "our DFT code", "energy_above_hull_meV_per_atom": 118, "magnetic_order": "none"}, "notes_on_the_results": {"notes": ["The remaining notes are on the crystal's structure and ground state.", "The ground state's band edges weren't searched for again with spin–orbit coupling, so its gap with that may be too wide.", "Without spin–orbit coupling, a wide gap in r²SCAN of an oxide of Bi is typically within about 10% of the measured edge of absorption."]}, "run_times": {"this_property": ["Our DFT code, r²SCAN single point with Bader charges (80 atoms, 32 k-points): 39 s on 16 vCPUs (Intel Xeon)."]}}